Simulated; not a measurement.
{"fragment": "Cl", "formula": "Cl", "covered_by": "O*, 21 in the cell, or 13.7 a nm²", "face": "NbSi₂(10-12)", "about": "Part of a network of reactions for the thermal atomic layer deposition of NbSi2 on itself. The slab was cut from the crystal at rev-vdW-DF2's lattice (a = 4.810, c = 6.607 Å), and is 7.6 Å thick, with its lowest 52% of atoms held and Si outermost. In rev-vdW-DF2 it had the lowest surface energy, by only 1 to 3%, of 24 endings of 6 low-index faces that aren't polar, each in its smallest cell, at chemical potentials midway between those of the film's equilibria with its two neighbouring solids. In rev-vdW-DF2's tests of this slab with Cl, CO and an adatom, a finer k-mesh than the energies' moved an energy of adsorption by up to 0.006 eV (0.5%), a wider cell (where the site was the same) by 0.01 eV (1.0%), and more held layers by 0.03 eV (2.5%), where the percentages are of those energies' mean size.", "method": "Plane-wave PAW DFT in our DFT code. rev-vdW-DF2 made the structures and vibrations, from starts that learned potentials proposed, and r²SCAN+rVV10, optB88-vdW and RPBE are single points on those structures. optB88-vdW is close kin to rev-vdW-DF2, so their agreement shows little. RPBE has no dispersion, so it binds large fragments too weakly, to the slab and to each other. A star marks what is adsorbed. Energies are electronic, with no zero-point energy unless they say so. PET-MAD ran with D3 dispersion. The slab is Nb27Si60, with its lowest 45 atoms held, in a cell of 1.53 nm² by 25 Å, with a dipole correction. Its k-mesh is 2×2 shifted for structures and 3×3 shifted for energies, which are extrapolated from a Gaussian smearing of 0.2 eV. Each energy had a search for lower electronic states. rev-vdW-DF2's also tested for a magnet, and the other methods have spin only where it found one. In a bond or a structure the slab's atoms are marked (s) and the layer's (l), and z is from the slab's highest atom under the layer alone. Atoms count as bonded within 1.22 times the sum of their covalent radii plus 0.1 Å, and hollows of different stacking aren't told apart. Wavenumbers are with the slab held still, so by the reduced mass the stretch of a bond to one of its atoms is too low, by up to about half where that atom is much the lighter. The layer is held still too, so the stretch of a heavy atom's bond to one of its light atoms can be several times too low. The layer's copies are spectators, and whatever the equation names is added to them. Every structure has that same count, which stay whole on the slab but are arranged anew, and its energy is taken against the layer alone, as its own search arranged it, which needn't be the lowest way. What is added can squeeze the spectators into the rest of a small cell, which can cost more than on a wide face at this coverage. Only a metal atom that is added, bare or in a complex, may bond to spectators, and not if one of its ligands is their like. Any other bond to one counts as another species, and so as another step. Whether such a layer would form, or last at a process's temperature, isn't tested here.", "the_layer_alone_in_rev-vdW-DF2": {"copies_by_their_bonds": {"O to 2 Si": 8, "O to 2 Nb and 1 Si": 6, "O to 1 Nb and 2 Si": 4, "O to 1 Nb and 1 Si": 3}, "copies_under_a_slab_atom": 2, "it_rebuilds_the_face": "It moves atoms of the slab by up to about 1.3 Å."}, "known_errors": ["Against 9 binding energies of H, O and small molecules on Ru, Rh and Ir, derived from measurements, the mean absolute error was 0.33 eV (29% of the mean size) in rev-vdW-DF2, 0.49 (43%) in r²SCAN+rVV10, 0.33 (29%) in optB88-vdW and 0.29 (25%) in RPBE. In rev-vdW-DF2, all of them were too strong. RPBE's error is mostly that of NH₃ and two alkanes, which it binds too weakly or not at all. In rev-vdW-DF2, 7 differences between them of over 0.2 eV (0.61 on average) were 25% off, and 100% had the right sign. So rev-vdW-DF2 missed our pass mark (0.2 eV and 25%, with differences under 50% off and 85% right in sign). Trends between faces are barely tested. No measured case had a halogen, a precursor or a large ligand, or was on Mo or a compound.", "That check is of clean faces. Among spectators only two values were checked, water's binding among O on Ru and CO's barrier to burning among O on Rh (with 0.44 of a layer, against the measured 0.5), and the mean absolute error was 0.18 eV (20% of the mean size) in rev-vdW-DF2, 0.33 (37%) in r²SCAN+rVV10, 0.18 (21%) in optB88-vdW and 0.27 (30%) in RPBE. These are too few for a pass.", "A lower arrangement may exist. A fragment that is no step's reactant has seldom had such a start.", "Of 161 random states and tops on covered faces, a search twice as long from another seed found one lower by over 0.1 eV for 29 (18%), by 1.12 eV at most, and only a higher one for 25. It found one for 1 of the 2 that had none.", "In 14 random cases with no spin in the narrower cells, VASP's r²SCAN+rVV10 gave the saddles' heights over their two ends within 0.008 eV of this program's on average (1.0% of their mean size), and 0.04 eV at worst."], "search": "The learned potential PET-MAD relaxed 118 starts, and then 128 changes to the lowest. Some were set aside, as one of the slab's atoms left its site (6 starts). Another learned potential relaxed the lowest again. DFT relaxed 4 of the proposed structures.", "reaction": "Cl(g) → Cl*", "its_energy_eV": {"covered": {"rev-vdW-DF2": -4.36, "r²SCAN+rVV10": -4.49, "optB88-vdW": -4.45, "RPBE": -4.01, "range": "0.48 eV, 11% of their mean size (0.13 eV without RPBE)", "signs": "agree"}, "clean": {"rev-vdW-DF2": -3.73, "r²SCAN+rVV10": -3.81, "optB88-vdW": -3.67, "RPBE": -3.22}}, "rise_from_the_clean_face_eV": {"rev-vdW-DF2": -0.64, "r²SCAN+rVV10": -0.68, "optB88-vdW": -0.78, "RPBE": -0.79, "range": "0.15 eV, 21% of their mean size (0.14 eV without RPBE)", "signs": "agree"}, "in_rev-vdW-DF2": {"bonded": "Cl to 1 Si", "bonded_on_the_clean_face": "Cl to 1 Nb and 1 Si", "bonds_to_the_slab_Å": {"Cl1–Si(s)": [2.02]}, "bader_charge_e": -0.73, "work_function_eV": {"the_layer_alone": 5.87, "with_it": 5.9}, "to_the_nearest_spectators_Å": ["Cl1–O(l) 3.02", "Cl1–O(l) 3.02", "Cl1–O(l) 3.04"], "structure_Å": "Cl1 0.00 0.00 2.51; Si(s) 0.14 1.04 0.78; O(l) -0.75 0.26 -0.40; O(l) 1.66 1.17 0.28; O(l) -0.51 2.54 0.92"}, "notes_on_the_results": {"doubts": ["Cl*, with the layer, moves an atom of the slab by about 1.67 Å, so it doesn't simply lie on the face as that was cut."]}, "run_times": ["a search for a fragment's layers with the learned potential PET-MAD (123 atoms): 10,681 s on 16 vCPUs (AMD EPYC).", "anneals by molecular dynamics, and relaxations with a learned potential, and not DFT (108 atoms): 64 s on one shared H100.", "relaxations with a learned potential, and not DFT, 2 runs (108 to 109 atoms): 1 to 2 s each on one shared H100.", "rev-vdW-DF2 relaxation of a slab in our DFT code, 9 runs (108 to 109 atoms): 104 to 489 s each on 16 vCPUs (AMD EPYC, Intel Xeon).", "rev-vdW-DF2 single point on a slab in our DFT code, with a search for lower electronic states, 6 runs (108 to 109 atoms): 35 to 569 s each on 16 vCPUs (AMD EPYC, Intel Xeon).", "a search for a fragment's poses with the learned potential PET-MAD (88 atoms): 86 s on 16 vCPUs (AMD EPYC).", "a search for a fragment's poses among spectators with the learned potential PET-MAD (109 atoms): 1,144 s on 16 vCPUs (AMD EPYC).", "r²SCAN+rVV10 single point on a slab in our DFT code, with a search for lower electronic states, 3 runs (108 to 109 atoms): 256 to 337 s each on 16 vCPUs (Intel Xeon).", "optB88-vdW single point on a slab in our DFT code, with a search for lower electronic states, 3 runs (108 to 109 atoms): 100 to 148 s each on 16 vCPUs (Intel Xeon).", "RPBE single point on a slab in our DFT code, with a search for lower electronic states, 3 runs (108 to 109 atoms): 41 to 92 s each on 16 vCPUs (AMD EPYC, Intel Xeon).", "rev-vdW-DF2 force constants of an adsorbate by finite differences in our DFT code (109 atoms): 106 s on 16 vCPUs (AMD EPYC)."]}